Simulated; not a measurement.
{"material": "Sb(0001) on TiO₂(110) (rutile structure)", "family": "metal films on oxides and halides", "design": {"metal": "Sb(0001)", "substrate": "TiO2(110)"}, "interface": "Sb(0001) on TiO₂(110) (rutile structure)", "metal_structure": "α-arsenic", "model": "A clean film on a clean face, at 0 K. It is strained to a common cell with at least six of its atoms to a layer, and never to a smaller one or a multiple of that, even where the two lattices match, so it usually meets the face at many different sites. The work of adhesion is the work to part them, or twice the metal's surface energy if that is less. The contact angle follows from it by the Young–Dupré equation.", "method": "r²SCAN+rVV10 with PAW, in the DFT code. The film was then moved to slabs of six and of seven layers, relaxed beforehand in the face's smallest cell. The work to part is the mean on those two, and the DFT structure and the distances are on seven layers. The ceramic's surface energy is the mean for slabs of six and of seven layers, which give 0.87 and 0.96 J/m², by r²SCAN+rVV10, with its own PAW datasets and a smooth cutoff centred on 540 eV. Those two had every atom free, 0.05 eV of smearing and a dipole correction. Each material's crystal, the ceramic's surface energy, the metal's and an insulator's band edges were calculated once beforehand, and aren't among this design's timed runs. The crystals and edges are from the DFT code, and a surface energy whose method isn't given above is from the DFT code.", "check_against_measurements": {"summary": "The work of adhesion was compared with published wetting, mostly read at second hand (Harding 1970, Ogino 1973, Li 1992, Gladkikh 2015, and others). Nearly all is of liquid drops, whose works were divided by 0.78, the median ratio of the liquids' measured tensions to the calculated surface energies. On 46 pairs, changes were 0.73 J/m² off, against 0.84 for predicting none, but changes of substrate alone were no better than predicting none, and Fe, Co and Ni on silica came out about 1 J/m² too low. So the least change is supported only for a change of metal. A single contact angle, fitted to all pairs, does better, at 0.60. Pairs that reacted in the laboratory were left out, though some are allowed here, such as Ti on MgO. The angle was not scored, and the height and the barrier are unchecked. Three pairs that were found later, on Y₂O₃ and BaTiO₃, were missed by 0.4 to 0.6 J/m², and leave those figures nearly as they are. Only 16 of the listed crystals were compared, so the rest are unchecked, as are films of Sb, Bi and compounds.", "properties": {"work of adhesion": {"bar": "missed, with an error in a change of 0.73 J/m² where at most 0.45 was allowed, and 73% of signs right where 80% were needed", "least_change_taken_as_resolved": "0.8 J/m²"}}, "failed": {"a work of adhesion's change between two substrates": "an error in a change of 0.68 J/m², against a bar of 0.45 and 0.60 for predicting no change"}}, "warnings": ["There is no Hubbard U, and no spin unless the metal is a magnet, so electrons that pass to the oxide's cations are poorly described."], "caution": "Some of these results are doubtful; see the notes after them.", "work_of_adhesion_J_per_m2": 0.31, "work_to_part_J_per_m2": 0.31, "work_to_part_before_sides_relax_J_per_m2": null, "work_to_part_by_PET_MAD_J_per_m2": null, "given_back_as_sides_relax_J_per_m2": null, "contact_angle_degrees": 89, "metal_surface_energy_J_per_m2": 0.3, "ceramic_surface_energy_mean_of_both_faces_J_per_m2": 0.91, "first_layer_above_highest_ceramic_atom_angstrom": 2.54, "first_layer_to_nearest_ceramic_atom": {"Sb–O": {"least_angstrom": 2.71, "mean_angstrom": 3.24, "film_atoms": 6, "film_atoms_near_the_least": 2, "near_means_within_angstrom": 0.35}, "Sb–Ti": {"least_angstrom": 3.79, "mean_angstrom": 4.0, "film_atoms": 6, "film_atoms_near_the_least": 5, "near_means_within_angstrom": 0.35}}, "in_the_top_angstrom_of_a_cell_of_the_bare_face": "1 O", "area_angstrom2": 95.7, "film_principal_strains": [0.0428, -0.0574], "angle_as_laid_between_film_shortest_in_plane_bond_and_face_shortest_repeat_degrees": 15.3, "k_mesh": [3, 3, 1], "electron_barrier_with_HSE06_edges_eV": null, "ceramic_HSE06_gap_on_its_mesh_eV": 3.39, "barrier_range_over_the_middle_atoms_eV": null, "barrier_definition": "The bulk's HSE06 conduction edge, lined up on the electrostatic potential at the slab's middle atoms, less the slab's r²SCAN+rVV10 Fermi level. The range is the span of those atoms' line-ups. That span is between single sites of a thin, relaxed slab, and isn't the mean's error. In 173 test designs the innermost atoms alone moved the mean by at most about 0.25 eV.", "bulk_HSE06_and_r2SCAN_edges_seconds_on_16_CPUs": 7, "crystals": ["Sb is indexed in R-3m, with a = 4.328 Å, c = 11.344 Å, as DFT relaxed it. It started from the Crystallography Open Database's entry 9009655, which PET-MAD relaxed first."], "structure_relaxed_by_PET_MAD": {"cell_angstrom": [[-6.482, -5.904, 0.0], [6.482, -8.855, 0.0], [0.0, 0.0, 31.583]], "elements": ["O", "O", "O", "O", "O", "Ti", "Ti", "Ti", "Ti", "Ti", "Ti", "Ti", "Ti", "Ti", "Ti", "O", "O", "O", "O", "O", "O", "O", "O", "O", "O", "O", "O", "O", "O", "O", "O", "O", "O", "O", "O", "Ti", "Ti", "Ti", "Ti", "Ti", "Ti", "Ti", "Ti", "Ti", "Ti", "O", "O", "O", "O", "O", "O", "O", "O", "O", "O", "O", "O", "O", "O", "O", "O", "O", "O", "O", "O", "Ti", "Ti", "Ti", "Ti", "Ti", "Ti", "Ti", "Ti", "Ti", "Ti", "O", "O", "O", "O", "O", "O", "O", "O", "O", "O", "O", "O", "O", "O", "O", "Sb", "Sb", "Sb", "Sb", "Sb", "Sb", "Sb", "Sb", "Sb", "Sb", "Sb", "Sb", "Sb", "Sb", "Sb", "Sb", "Sb", "Sb", "Sb", "Sb", "Sb", "Sb", "Sb", "Sb", "Sb", "Sb", "Sb", "Sb", "Sb", "Sb", "Sb", "Sb", "Sb", "Sb", "Sb", "Sb"], "positions_angstrom": [[3.242, -5.894, 5.5], [-3.239, -8.846, 5.5], [-3.239, -5.894, 5.5], [3.242, -11.798, 5.5], [3.242, -8.846, 5.5], [0.002, -11.805, 6.844], [0.002, -8.854, 6.844], [0.002, -5.902, 6.844], [0.002, -2.95, 6.844], [-6.48, -5.902, 6.844], [-3.239, -10.316, 6.58], [-3.239, -7.364, 6.58], [-3.239, -4.412, 6.58], [3.243, -10.316, 6.58], [3.243, -7.364, 6.58], [1.203, -4.42, 6.556], [-5.279, -7.372, 6.556], [1.203, -13.275, 6.556], [1.203, -10.324, 6.556], [1.203, -7.372, 6.556], [-1.199, -10.323, 6.554], [-1.199, -7.371, 6.554], [-1.199, -4.42, 6.554], [-1.199, -1.468, 6.554], [5.283, -7.371, 6.554], [3.243, -5.902, 8.021], [-3.239, -8.854, 8.021], [-3.239, -5.902, 8.021], [-3.239, -2.95, 8.021], [3.243, -8.854, 8.021], [0.0, -11.806, 8.69], [0.0, -8.854, 8.69], [0.0, -5.902, 8.69], [0.0, -2.95, 8.69], [0.0, -14.758, 8.69], [3.241, -5.904, 9.963], [-3.241, -8.856, 9.963], [-3.241, -5.904, 9.963], [-3.241, -2.952, 9.963], [3.241, -8.856, 9.963], [-0.0, -10.331, 9.963], [-0.0, -7.38, 9.963], [-0.0, -4.428, 9.963], [-0.0, -1.476, 9.963], [-0.0, -13.283, 9.963], [-1.972, -10.331, 9.963], [-1.972, -7.38, 9.963], [-1.972, -4.428, 9.963], [4.509, -10.331, 9.963], [4.509, -7.38, 9.963], [1.972, -4.428, 9.963], [-4.509, -7.38, 9.963], [-4.509, -4.428, 9.963], [1.972, -10.331, 9.963], [1.972, -7.38, 9.963], [0.002, -11.806, 11.27], [-0.012, -8.86, 11.266], [-0.004, -5.908, 11.284], [0.013, -2.95, 11.266], [0.009, -14.755, 11.262], [3.247, -5.876, 11.984], [-3.233, -8.863, 12.016], [-3.247, -5.934, 11.98], [-3.241, -2.963, 11.988], [3.233, -8.861, 11.982], [0.024, -11.808, 13.099], [-0.019, -8.857, 13.092], [-0.001, -5.902, 13.132], [0.028, -2.944, 13.095], [-0.018, -14.748, 13.088], [-3.233, -10.399, 13.279], [-3.25, -7.284, 13.28], [-3.219, -4.355, 13.395], [3.246, -10.306, 13.32], [3.224, -7.406, 13.404], [1.223, -4.427, 13.387], [-5.266, -7.364, 13.424], [1.219, -13.285, 13.424], [1.219, -10.332, 13.395], [1.209, -7.398, 13.4], [-1.213, -10.341, 13.449], [-1.22, -7.399, 13.42], [-1.201, -4.412, 13.403], [-1.214, -1.471, 13.361], [5.266, -7.375, 13.392], [3.211, -5.903, 14.503], [-3.292, -8.86, 14.617], [-3.183, -5.91, 14.504], [3.257, -11.796, 14.525], [3.263, -8.859, 14.517], [-0.774, -16.701, 16.751], [0.352, -20.597, 16.707], [1.473, -24.568, 16.857], [-4.125, -19.571, 16.849], [-2.856, -23.464, 16.581], [4.768, -21.567, 16.806], [-1.54, -19.029, 18.253], [-0.173, -22.836, 18.371], [0.626, -26.807, 18.486], [-4.806, -21.995, 18.222], [2.836, -19.885, 18.118], [3.954, -23.894, 18.306], [-0.288, -14.475, 20.792], [0.792, -18.411, 20.792], [1.873, -22.347, 20.792], [-3.529, -17.427, 20.792], [-2.449, -21.363, 20.792], [-1.368, -25.298, 20.792], [-1.008, -16.771, 22.302], [0.072, -20.707, 22.302], [1.152, -24.642, 22.302], [-4.249, -19.723, 22.302], [-3.169, -23.658, 22.302], [4.393, -21.691, 22.302], [-1.728, -19.067, 24.573], [-0.648, -23.003, 24.573], [0.432, -26.938, 24.573], [-4.969, -22.019, 24.573], [2.593, -20.051, 24.573], [3.673, -23.986, 24.573], [-0.288, -14.475, 26.083], [0.792, -18.411, 26.083], [1.873, -22.347, 26.083], [-3.529, -17.427, 26.083], [-2.449, -21.363, 26.083], [-1.368, -25.298, 26.083]]}, "structure_relaxed_by_DFT": {"cell_angstrom": [[-6.482, -5.904, 0.0], [6.482, -8.855, 0.0], [0.0, 0.0, 44.61]], "elements": ["O", "O", "O", "O", "O", "Ti", "Ti", "Ti", "Ti", "Ti", "Ti", "Ti", "Ti", "Ti", "Ti", "O", "O", "O", "O", "O", "O", "O", "O", "O", "O", "O", "O", "O", "O", "O", "O", "O", "O", "O", "O", "Ti", "Ti", "Ti", "Ti", "Ti", "Ti", "Ti", "Ti", "Ti", "Ti", "O", "O", "O", "O", "O", "O", "O", "O", "O", "O", "O", "O", "O", "O", "O", "O", "O", "O", "O", "O", "Ti", "Ti", "Ti", "Ti", "Ti", "Ti", "Ti", "Ti", "Ti", "Ti", "O", "O", "O", "O", "O", "O", "O", "O", "O", "O", "O", "O", "O", "O", "O", "O", "O", "O", "O", "O", "Ti", "Ti", "Ti", "Ti", "Ti", "Ti", "Ti", "Ti", "Ti", "Ti", "O", "O", "O", "O", "O", "O", "O", "O", "O", "O", "O", "O", "O", "O", "O", "O", "O", "O", "O", "O", "Ti", "Ti", "Ti", "Ti", "Ti", "Ti", "Ti", "Ti", "Ti", "Ti", "O", "O", "O", "O", "O", "O", "O", "O", "O", "O", "O", "O", "O", "O", "O", "O", "O", "O", "O", "O", "Ti", "Ti", "Ti", "Ti", "Ti", "Ti", "Ti", "Ti", "Ti", "Ti", "O", "O", "O", "O", "O", "O", "O", "O", "O", "O", "O", "O", "O", "O", "O", "O", "O", "O", "O", "O", "Ti", "Ti", "Ti", "Ti", "Ti", "Ti", "Ti", "Ti", "Ti", "Ti", "O", "O", "O", "O", "O", "O", "O", "O", "O", "O", "O", "O", "O", "O", "O", "Sb", "Sb", "Sb", "Sb", "Sb", "Sb", "Sb", "Sb", "Sb", "Sb", "Sb", "Sb", "Sb", "Sb", "Sb", "Sb", "Sb", "Sb", "Sb", "Sb", "Sb", "Sb", "Sb", "Sb", "Sb", "Sb", "Sb", "Sb", "Sb", "Sb", "Sb", "Sb", "Sb", "Sb", "Sb", "Sb"], "positions_angstrom": [[-3.399, -11.816, 5.269], [-3.399, -8.864, 5.267], [-3.399, -5.911, 5.267], [-3.399, -2.959, 5.269], [-3.399, -0.008, 5.27], [-0.158, -11.816, 6.748], [-0.158, -8.864, 6.748], [-0.158, -5.912, 6.748], [-0.158, -2.96, 6.748], [-0.158, -0.008, 6.748], [-3.398, -10.34, 6.33], [-3.398, -7.387, 6.329], [-3.398, -4.435, 6.331], [-3.398, -1.483, 6.334], [-3.398, 1.467, 6.334], [-5.42, -10.34, 6.413], [-5.42, -7.388, 6.413], [-5.42, -4.436, 6.413], [-5.42, -1.484, 6.414], [-5.42, 1.468, 6.414], [-1.376, -10.34, 6.412], [-1.376, -7.388, 6.412], [-1.376, -4.436, 6.413], [-1.376, -1.484, 6.413], [-1.376, 1.468, 6.413], [-3.398, -11.815, 7.816], [-3.398, -8.864, 7.814], [-3.398, -5.912, 7.815], [-3.398, -2.961, 7.817], [-3.398, -0.008, 7.818], [-0.17, -11.821, 21.553], [-0.168, -8.869, 21.556], [-0.17, -5.919, 21.558], [-0.173, -2.969, 21.555], [-0.172, -0.014, 21.552], [-3.41, -11.826, 22.936], [-3.41, -8.872, 22.923], [-3.411, -5.918, 22.915], [-3.411, -2.968, 22.947], [-3.412, -0.017, 22.964], [-0.171, -10.346, 22.716], [-0.171, -7.393, 22.722], [-0.168, -4.445, 22.723], [-0.169, -1.492, 22.713], [-0.17, 1.462, 22.714], [-2.12, -10.351, 22.836], [-2.121, -7.392, 22.835], [-2.121, -4.441, 22.844], [-2.121, -1.489, 22.85], [-2.122, 1.46, 22.845], [-4.701, -10.349, 22.838], [-4.702, -7.394, 22.833], [-4.701, -4.438, 22.837], [-4.7, -1.49, 22.846], [-4.701, 1.46, 22.844], [-0.17, -11.822, 24.109], [-0.176, -8.873, 24.109], [-0.174, -5.922, 24.117], [-0.167, -2.966, 24.106], [-0.166, -0.011, 24.102], [-3.413, -11.826, 24.814], [-3.404, -8.874, 24.792], [-3.42, -5.915, 24.802], [-3.413, -2.969, 24.821], [-3.42, -0.016, 24.825], [-0.167, -11.825, 25.899], [-0.176, -8.876, 25.899], [-0.176, -5.922, 25.913], [-0.167, -2.965, 25.897], [-0.182, -0.012, 25.89], [-3.416, -10.362, 26.233], [-3.422, -7.39, 26.215], [-3.404, -4.443, 26.244], [-3.409, -1.497, 26.28], [-3.423, 1.457, 26.272], [-5.437, -10.348, 26.217], [-5.44, -7.386, 26.224], [-5.437, -4.444, 26.249], [-5.43, -1.496, 26.234], [-5.436, 1.45, 26.241], [-1.392, -10.35, 26.254], [-1.395, -7.407, 26.236], [-1.391, -4.44, 26.235], [-1.398, -1.488, 26.214], [-1.398, 1.462, 26.227], [-3.434, -11.817, 27.357], [-3.459, -8.872, 27.316], [-3.388, -5.931, 27.334], [-3.407, -2.976, 27.367], [-3.398, -0.015, 27.371], [3.075, -11.814, 18.302], [3.075, -8.86, 18.298], [3.075, -5.911, 18.3], [3.074, -2.962, 18.302], [3.075, -0.008, 18.303], [-0.166, -11.828, 19.501], [-0.165, -8.876, 19.504], [-0.166, -5.924, 19.505], [-0.167, -2.974, 19.503], [-0.166, -0.021, 19.5], [3.075, -10.41, 19.631], [3.075, -7.448, 19.618], [3.075, -4.498, 19.591], [3.074, -1.555, 19.59], [3.074, 1.392, 19.59], [1.09, -10.345, 19.583], [1.089, -7.394, 19.583], [1.088, -4.442, 19.583], [1.088, -1.49, 19.582], [1.089, 1.462, 19.582], [-1.421, -10.346, 19.579], [-1.421, -7.394, 19.58], [-1.421, -4.442, 19.58], [-1.422, -1.49, 19.58], [-1.422, 1.462, 19.579], [3.076, -11.819, 20.862], [3.074, -8.871, 20.858], [3.074, -5.92, 20.856], [3.075, -2.966, 20.854], [3.074, -0.012, 20.858], [6.318, -11.817, 15.056], [6.319, -8.865, 15.056], [6.319, -5.912, 15.056], [6.319, -2.961, 15.056], [6.318, -0.009, 15.057], [3.079, -11.818, 16.318], [3.079, -8.867, 16.339], [3.078, -5.917, 16.298], [3.079, -2.964, 16.275], [3.08, -0.01, 16.273], [6.322, -10.343, 16.323], [6.321, -7.39, 16.321], [6.318, -4.438, 16.323], [6.318, -1.487, 16.324], [6.321, 1.465, 16.324], [4.359, -10.339, 16.327], [4.359, -7.387, 16.325], [4.359, -4.436, 16.326], [4.359, -1.484, 16.327], [4.359, 1.468, 16.327], [1.798, -10.339, 16.324], [1.797, -7.387, 16.323], [1.797, -4.436, 16.323], [1.797, -1.484, 16.324], [1.797, 1.468, 16.324], [6.319, -11.818, 17.591], [6.319, -8.865, 17.59], [6.319, -5.914, 17.59], [6.32, -2.962, 17.591], [6.32, -0.01, 17.592], [9.562, -11.817, 11.799], [9.562, -8.865, 11.8], [9.562, -5.913, 11.801], [9.562, -2.961, 11.802], [9.562, -0.01, 11.8], [6.322, -11.818, 13.141], [6.323, -8.866, 13.141], [6.32, -5.914, 13.141], [6.321, -2.963, 13.141], [6.321, -0.011, 13.142], [9.563, -10.348, 12.998], [9.563, -7.381, 13.006], [9.563, -4.439, 13.037], [9.562, -1.508, 13.023], [9.561, 1.445, 13.006], [7.578, -10.341, 13.069], [7.577, -7.389, 13.069], [7.576, -4.437, 13.07], [7.576, -1.484, 13.07], [7.577, 1.467, 13.069], [5.067, -10.341, 13.068], [5.066, -7.388, 13.068], [5.065, -4.436, 13.067], [5.065, -1.485, 13.067], [5.066, 1.467, 13.067], [9.562, -11.813, 14.353], [9.563, -8.864, 14.354], [9.562, -5.912, 14.352], [9.562, -2.959, 14.35], [9.562, -0.005, 14.352], [12.805, -11.816, 8.541], [12.805, -8.864, 8.541], [12.805, -5.912, 8.541], [12.805, -2.96, 8.541], [12.805, -0.008, 8.541], [9.565, -11.816, 9.648], [9.565, -8.864, 9.648], [9.565, -5.911, 9.653], [9.565, -2.961, 9.655], [9.564, -0.01, 9.652], [12.805, -10.34, 9.927], [12.806, -7.388, 9.927], [12.806, -4.437, 9.927], [12.806, -1.485, 9.926], [12.805, 1.467, 9.927], [10.853, -10.34, 9.799], [10.854, -7.388, 9.8], [10.854, -4.437, 9.801], [10.854, -1.484, 9.8], [10.854, 1.468, 9.8], [8.275, -10.34, 9.798], [8.275, -7.388, 9.799], [8.275, -4.436, 9.799], [8.275, -1.484, 9.799], [8.275, 1.468, 9.798], [12.805, -11.816, 11.094], [12.805, -8.864, 11.094], [12.806, -5.912, 11.094], [12.806, -2.961, 11.094], [12.805, -0.009, 11.094], [-0.725, -16.688, 29.863], [0.333, -20.628, 29.871], [1.373, -24.57, 29.926], [-4.071, -19.602, 29.95], [-2.848, -23.515, 29.955], [4.709, -21.569, 29.894], [-1.512, -18.998, 31.38], [-0.373, -22.901, 31.492], [0.62, -26.847, 31.53], [-4.772, -21.945, 31.454], [2.824, -19.972, 31.388], [3.904, -23.913, 31.359], [-0.29, -14.468, 33.819], [0.791, -18.404, 33.819], [1.871, -22.34, 33.819], [-3.53, -17.42, 33.819], [-2.45, -21.356, 33.819], [-1.37, -25.292, 33.819], [-1.01, -16.764, 35.33], [0.07, -20.7, 35.33], [1.151, -24.636, 35.33], [-4.251, -19.716, 35.33], [-3.17, -23.652, 35.33], [4.392, -21.684, 35.33], [-1.73, -19.06, 37.601], [-0.65, -22.996, 37.601], [0.43, -26.931, 37.601], [-4.971, -22.012, 37.601], [2.591, -20.044, 37.601], [3.671, -23.98, 37.601], [-0.29, -14.468, 39.111], [0.791, -18.404, 39.111], [1.871, -22.34, 39.111], [-3.53, -17.42, 39.111], [-2.45, -21.356, 39.111], [-1.37, -25.292, 39.111]]}, "notes_on_the_results": {"warnings": ["The energies of rutile's (110) slabs swing between odd and even numbers of layers. The work to part is 0.29 J/m² on six layers and 0.32 on seven, and thicker slabs weren't tried under this film."], "why_null": "work_to_part_before_sides_relax_J_per_m2, work_to_part_by_PET_MAD_J_per_m2 and given_back_as_sides_relax_J_per_m2 weren't calculated for the slabs that give the work to part. Values of electron_barrier_with_HSE06_edges_eV and barrier_range_over_the_middle_atoms_eV that aren't known to be sound are left out."}, "run_times": ["search of a film's placings with PET-MAD (126 atoms): 83 s on 16 vCPUs (Intel Xeon).", "r²SCAN+rVV10 relaxation of a slab, 5 runs (36 to 126 atoms): 40 to 359 s each on 16 vCPUs (AMD EPYC, Intel Xeon).", "r²SCAN+rVV10 relaxation of a joined cell, 2 runs (216 to 246 atoms): 390 to 1,064 s each on 32 vCPUs (AMD EPYC).", "r²SCAN+rVV10 relaxation of a bare slab, 4 runs (180 to 210 atoms): 63 to 525 s each on 32 vCPUs (AMD EPYC, Intel Xeon).", "r²SCAN+rVV10 relaxation of a bare film in the DFT code, 4 runs (36 atoms): 79 to 258 s each on 16 vCPUs (Intel Xeon)."]}